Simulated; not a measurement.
{"formula": "Mn4As3", "space_group": "C2/m", "property": "orbital make-up of the electronic states", "method": {"name": "r²SCAN, with Löwdin's projections of the states", "program": "our DFT code", "known_error": "In our tests on 61 crystals, our DFT code and VASP agreed within 0.05 eV on a centre and 1 point on a share nine times in ten, but another choice of orbitals often changes a share by 10 to 60% of itself, and typically moves a centre by 0.1 eV, or by 0.3 for an early metal's d and 0.7 for a metal's p."}, "notes": ["Our DFT code projects the states on free atoms' orbitals, made orthogonal by Löwdin's method, and our own script averages over energy, so counts and shares are approximate.", "A shell's centre is the mean energy of the middle 80% of its filled states, over all its element's atoms, and its marks are the means around their 10% and 90% points. Its count includes its share of the bonds, so a formally empty shell has one too.", "Energies are from the Fermi level, and states are counted down to −12 eV, or −17 for As 4s and As 4p. A shell may have gaps between its marks, so its centre is a mean and needn't be a level. Weight in a distant band can pull a mark far out, and the centre too.", "Densities of states are of both spins, and are converged to about 5%, except beside narrow peaks and in dips. Those at the Fermi level are averaged over about 0.1 eV, so beside a steep edge they take in its tail.", "The rest of the states lies in shells that aren't named, such as most elements' outer s, or in no orbital, as between the atoms. Most metals' empty p shells aren't projected on, so their neighbours' counts and shares take in part of that weight.", "The remaining notes are on the crystal's structure and ground state.", "A non-collinear magnetic order, of which none was calculated, may be lower.", "r²SCAN can give a metal moments that are too large, or that the real one lacks, and can choose the wrong order.", "r²SCAN's large moments on Mn made several metals' volumes over 5% too large in our tests."], "caution": "The crystal's structure or ground state is in some doubt; see the notes after the results.", "values": {"filled_shells": {"Mn 3d": {"electrons_per_atom": 5.5, "centre_eV": -3.39, "lower_mark_eV": -4.9, "upper_mark_eV": -1.4}, "As 4s": {"electrons_per_atom": 1.7, "centre_eV": -11.56, "lower_mark_eV": -12.5, "upper_mark_eV": -7.2}, "As 4p": {"electrons_per_atom": 4.2, "centre_eV": -3.63, "lower_mark_eV": -5.9, "upper_mark_eV": -1.0}}, "mean_states_per_eV_per_atom_in_ranges_from_the_fermi_level": {"−1.5 to 0 eV": 0.45, "−0.3 to 0 eV": 0.29, "0 to 0.3 eV": 0.38, "0 to 1.5 eV": 0.61}, "shares_at_the_fermi_level_percent": {"Mn 3d": 54, "As 4p": 32, "As 4s": 2, "the rest": 12}}, "structure": {"cell": {"a": 13.607, "b": 3.723, "c": 9.645, "beta": 101.32}, "sites": [["Mn", "2a", 0, 0, 0], ["Mn", "2c", 0, 0, 0.5], ["Mn", "4i", 0.2218, 0, 0.1562], ["Mn", "4i", 0.3418, 0, 0.5523], ["Mn", "4i", 0.436, 0, 0.2724], ["As", "4i", 0.0677, 0, 0.2762], ["As", "4i", 0.1814, 0, 0.6511], ["As", "4i", 0.3648, 0, 0.0135]], "relaxed_in": "r²SCAN", "starting_structure": "a calculated one from the Materials Project"}, "ground_state": {"method": "r²SCAN", "program": "our DFT code", "energy_above_hull_meV_per_atom": 23, "magnetic_order": "ferrimagnetic", "kind_of_order_is_decided_in_this_method": false}, "notes_on_the_results": {"notes": ["Within 1.5 eV of the Fermi level the density of states, per eV and atom and averaged over about 0.1 eV, is highest (0.99) at the upper end of that range. Within 1.5 eV of the Fermi level it is lowest (0.26) at −0.10 eV.", "The remaining notes are on the crystal's structure and ground state.", "Learned potentials relaxed some other structures of this formula and put them higher, and DFT didn't calculate them, so one may still be lower.", "The magnetic order is undecided, since the lowest states are too close to rank with confidence.", "In its magnetic order, a distortion shifts atoms by up to 0.03 Å, which is averaged out in the structure that is given."]}, "run_times": {"this_property": ["Our DFT code, r²SCAN single point with density of states (14 atoms, 400 k-points, 2,268-point k-mesh for the density of states, spin-polarised): 12 min on 16 vCPUs (Intel Xeon)."]}}